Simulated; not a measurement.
{"formula": "Bi2WO6", "space_group": "Aea2", "property": "core-level binding energy in X-ray photoemission", "of": {"line": "O 1s"}, "method": {"name": "HSE06 without the valence electrons' spin–orbit coupling, with a core electron taken out of one atom in a supercell of 72 atoms, and the valence electrons relaxed (ΔSCF)", "program": "dft", "known_error": "In our tests without moments, this calculation in HSE06 missed 25 measured lines of B to Ti by 0.45 eV on average, mostly on the low side."}, "notes": ["The hole leaves the supercell charged. The DFT code adds 0.36 eV for its periodic images, with the electrons' permittivity of 5.5 to 5.7 that it gives in r²SCAN.", "Counted from the valence band's top, an energy tells as much of that top as of the atom's charge, and a spectrum that is counted from the Fermi level would lie higher.", "The sites of O are numbered as the structure lists them, and a value without a site is the mean over its atoms.", "The energies are the calculation's own, with no measured line to set their scale. In the supercell, the DFT code's search for a lower state of the electrons was off. Satellites, vibrations and surfaces are left out."], "values": {"binding_energy_from_the_valence_band_top_eV": 526.91, "binding_energy_from_the_valence_band_top_by_site_eV": {"O1": 526.67, "O2": 526.6, "O3": 527.45}, "counted_from": "the valence band's top"}, "structure": {"cell": {"a": 5.497, "b": 16.555, "c": 5.518}, "sites": [["Bi", "8b", 0.0246, 0.1733, 0], ["W", "4a", 0, 0, 0.4634], ["O", "8b", 0.0776, 0.1071, 0.3889], ["O", "8b", 0.2342, 0.2495, 0.7132], ["O", "8b", 0.2433, 0.4794, 0.1707]], "relaxed_in": "r²SCAN", "starting_structure": "a calculated one from the Materials Project"}, "ground_state": {"method": "r²SCAN", "program": "dft", "energy_above_hull_meV_per_atom": 0, "magnetic_order": "none"}, "notes_on_the_results": {"notes": ["The same calculation in plain r²SCAN gives a mean of 528.13 eV. Part of that difference is the core's own, and alike in all of the element's crystals.", "The remaining notes are on the crystal's structure and ground state.", "Without spin–orbit coupling, a wide gap in r²SCAN of an oxide of Bi is typically within about 10% of the measured edge of absorption."]}, "run_times": {"this_property": ["HSE06 single point (18 atoms, 24 k-points): 32 s on 16 vCPUs (AMD EPYC).", "r²SCAN DFPT permittivity and Born charges with their ground state (18 atoms, 72 k-points, further k-points of its own for the field's response): 20 s on 16 vCPUs (AMD EPYC).", "pydefect, image-charge correction: 2 s on 4 vCPUs (AMD EPYC).", "HSE06 ΔSCF core-level binding energy from a ground state and a spin-polarised core-hole run, 3 runs (72 atoms, 6 k-points): 19 to 21 min each on 32 vCPUs (AMD EPYC), summing to 59 min.", "r²SCAN single point (18 atoms, 24 k-points): 20 s on 4 vCPUs (AMD EPYC).", "r²SCAN ΔSCF core-level binding energy from a ground state and a spin-polarised core-hole run, 3 runs (72 atoms, 6 k-points): 69 s to 2.1 min each on 16 vCPUs, summing to 5.1 min.", "Together these used 33 vCPU-hours."]}}